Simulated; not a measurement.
{"formula": "MnCu6Au5", "space_group": "Immm", "property": "magnetic ground state among collinear orders", "method": {"name": "r²SCAN", "program": "dft", "known_error": "On metals of V to Ni other than oxides and halides in our tests, it told rightly whether a magnet has a net moment or is an antiferromagnet in 82 of 96, made strong magnets' net moments 14% too large on average, and gave moments to 13 of 22 that have no magnetic order. Its competing phases and elements may have used any of our builds. Put on one zero, their energies agreed within 0.13 meV per atom in nine of ten, but about one magnetic run in fifty ended in another state."}, "notes": ["The moments are spins alone, and a site's is that within a sphere whose radius is about 0.4 of its atom's shortest bond.", "The values with spin–orbit coupling rest on a further run, with no atom moved and the spins started along c. All the others leave it out.", "Moments that are too large can reverse the polarisation's sign, as they do in iron.", "In our tests r²SCAN made most magnetic metals' net moments too large, a few by over half. A weak moment can be several times too large, and even a large one may not be real."], "caution": "Some of these results are doubtful; see the notes after them.", "values": {"magnetic_order": "ferromagnetic", "kind_of_order_is_decided_in_this_method": false, "net_moment_μB_per_formula_unit": 4.16, "magnetisation_T": 0.28, "site_moments_μB": {"Mn": 4.09}, "spin_polarisation_at_fermi_level_percent": -13, "with_spin_orbit": {"sizes_of_spin_moments_μB": {"Mn": 4.12}, "net_spin_moment_μB_per_formula_unit": 4.46}, "without_it_on_the_same_k_points": {"sizes_of_spin_moments_μB": {"Mn": 4.13}, "net_spin_moment_μB_per_formula_unit": 4.48}, "list_of_orders": [{"order": "spins opposed in none of the Mn–Mn pairs at 3.96 Å and 4/5 at 7.28 Å", "energy_meV_per_magnetic_atom": -3.2}, {"order": "parallel spins", "energy_meV_per_magnetic_atom": 0}, {"order": "spins opposed in half of the Mn–Mn pairs at 3.96 Å and 3/5 at 7.28 Å", "energy_meV_per_magnetic_atom": 11.9}, {"order": "spins opposed in none of the Mn–Mn pairs at 3.96 Å and 3/5 at 7.28 Å", "energy_meV_per_magnetic_atom": 12.4}, {"order": "spins opposed in all of the Mn–Mn pairs at 3.96 Å and 2/5 at 7.28 Å", "energy_meV_per_magnetic_atom": 23}]}, "structure": {"cell": {"a": 3.94, "b": 7.298, "c": 11.975}, "sites": [["Mn", "2a", 0, 0, 0], ["Cu", "4h", 0, 0.2464, 0.5], ["Cu", "8l", 0, 0.251, 0.1664], ["Au", "2d", 0.5, 0, 0.5], ["Au", "4i", 0, 0, 0.33], ["Au", "4j", 0.5, 0, 0.1578]], "relaxed_in": "r²SCAN", "starting_structure": "a calculated one from the Alexandria database"}, "ground_state": {"method": "r²SCAN", "program": "dft", "energy_above_hull_meV_per_atom": 33}, "notes_on_the_results": {"notes": ["By their coarse meshes of k-points, the list's energies can be several meV off.", "The polarisation is averaged over about 0.1 eV, and is negative since it favours the minority spin.", "The magnetic order is undecided, since the lowest states are too close to rank with confidence. One of them has opposed spins and no net moment, and the values are for another.", "This is the lowest state found from six collinear starts. The list's distances and energies, per Mn, are from rougher runs with fewer k-points, on the structure relaxed from parallel spins. With the full k-points, and relaxed only where that promised a gain, the best other state lies 0.7 meV per Mn higher. The list leaves out further states, from +44 up."]}}